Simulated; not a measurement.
{"formula": "Sr2ZnReO6", "space_group": "I4/m", "property": "optical response and colour of a metal", "method": {"name": "r²SCAN", "program": "dft", "known_error": "In our tests on 21 metals, its reflectance near 633 nm missed the measured one by 4 percentage points in the median, but by 19 to 28 in copper, TiN and AuAl₂, and in an earlier test by 38 in VN."}, "notes": ["The spectrum is that of independent particles, without local fields or spin–orbit coupling. The free electrons' damping isn't calculated, but taken as 0.1 eV. The transitions between bands are smeared by 0.1 eV, and their lifetimes, which would smooth peaks and dips, are left out.", "A reflectance is a flat surface's at normal incidence, and the colour is that of its mirror reflection in daylight. They and ε are means over polarisations. The film is free-standing and has that mean ε, and the sunlight is AM1.5G. The sphere is far smaller than the wavelength, and a value for a range is a mean over photon energy.", "These are the figures of the magnetic order that is given, and can change much with that order. The plasma energy and colour can be far off if the moments are false. Its magnetic order, with its orbitals, has less symmetry than the structure, and so adds to any difference between polarisations. Domains, or warmth, would average that part out.", "The remaining notes are on the crystal's structure and ground state.", "Without a U, r²SCAN can turn an insulating oxide or halide with moments into a metal.", "The magnetic orders were compared without spin–orbit coupling, which is strong on Re, and can change which is lowest.", "r²SCAN can give a metal moments that are too large, or that the real one lacks, and can choose the wrong order."], "caution": "Some of these results are doubtful; see the notes after them.", "values": {"unscreened_plasma_energy_of_free_electrons_eV": null, "polarisation_of_plasmon_and_onset": "none, as they are those of the mean ε", "lowest_plasmon_eV": null, "interband_onset_eV": null, "reflectance_percent": {"450 nm": 21, "550 nm": 17, "633 nm": 16, "650 nm": 15}, "permittivity_at_633_nm": {"ε1": 5.3, "ε2": 0.01}, "interband_ε2": {"0.5 eV": 7.5, "0.75 eV": 0.94, "1 eV": 0.09, "1.25 eV": 0.0, "1.5 eV": 0.0, "2 eV": 0.0, "3 eV": 1.6, "5 eV": 3.8}, "colour_CIELAB": {"L*": 49, "a*": 0, "b*": -7, "C*": 7}, "sunlight_absorbed_by_an_opaque_piece_percent": 83, "daylight_through_a_10_nm_film_percent": 92, "width_of_hyperbolic_range_eV": null, "absorption_of_a_small_sphere_in_water_um2_per_um3": {"400 to 700 nm": 1.2, "700 to 1350 nm": 0.2}, "mean_interband_ε2_from_800_to_2500_nm": 0.88}, "structure": {"cell": {"a": 5.538, "c": 8.071}, "sites": [["Sr", "4d", 0, 0.5, 0.25], ["Zn", "2a", 0, 0, 0], ["Re", "2b", 0, 0, 0.5], ["O", "4e", 0, 0, 0.2596], ["O", "8h", 0.219, 0.3023, 0]], "relaxed_in": "r²SCAN", "starting_structure": "a measured one from the Crystallography Open Database"}, "ground_state": {"method": "r²SCAN", "program": "dft", "energy_above_hull_meV_per_atom": 19, "magnetic_order": "ferromagnetic"}, "notes_on_the_results": {"notes": ["In this method it is a semimetal, whose few free carriers depend on how the Fermi level is smeared. Their plasma energy comes out about 0.9 eV (0.9 across c and 0.8 along c), which is too rough to count as a value, and the plasmon gets none either.", "Up to 8 eV, the mean ε₂ of the transitions between bands has a local peak of 6.1 at 4.2 eV. It is already over 1 at 0.3 eV, the lowest energy that is looked at, so no onset is given. But it falls under 1 higher up. Counting only energies below 5 eV, it stays there longest from 0.75 eV, and that stretch ends at 2.76 eV.", "At 633 nm, depending on the polarisation, it reflects 16% across c and 14% along c, a contrast of 3 points by the unrounded values.", "Between 0.5 and 5 eV, a small sphere of it in water absorbs with its most prominent peak at 0.73 eV, where its cross-section for each volume is 20 μm² per μm³ and ε is −3.3 + 1.5i for the polarisation that absorbs most. By 5 eV that cross-section has risen further, to 48. The sphere's plasmon needs ε₁ near −3.5 and a small ε₂.", "From 0.70 eV to 0.86 eV the crystal is hyperbolic: ε₁ is negative for one polarisation and positive for another, and in both larger in size than ε₂. The loss matters least at 0.75 eV, where ε is 0.85 + 1.0i across c and −2.8 + 1.3i along c. Its lower end is set by the positive ε₁, and just beyond it ε is 0.73 + 0.90i across c. Its upper end is set by the negative ε₁, and just beyond it ε is −0.42 + 0.50i along c.", "The order of its spins splits polarisations that the structure makes alike, so its contrast between polarisations and any hyperbolic range may owe something to that order, and aren't given as values.", "The remaining notes are on the crystal's structure and ground state.", "A distortion to a lower symmetry strains the crystal by up to 0.4% and shifts atoms by up to 0.01 Å, which is averaged out in the structure that is given."]}, "run_times": {"this_property": ["r²SCAN single point with independent-particle optics (10 atoms, 9×9×9 k-mesh, 55 empty bands, spin-polarised): 73 min on 16 vCPUs (AMD EPYC)."]}}